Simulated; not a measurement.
{"material": "amorphous SiO₂/largely crystalline HfO₂ with an oxide layer of 75% Lu and 25% Zr", "family": "dipole layers between amorphous silica and largely crystalline hafnia", "design": {"dopant": "Lu", "codopant": "Zr", "share": 25}, "added_cations_1e14_per_cm2": {"Lu": 5.44, "Zr": 1.81}, "method": "Learned potentials made this structure. NEP89 quenched the two films, and PET-MAD relaxed them, and then, with every mass set to 25 u, melted the middle of the stack at 5000 K, held it at 3200 K for 4.5 ps, cooled it to 1400 K in 9 ps and then to 100 K, and relaxed it. r²SCAN at 500 eV (PAW, Γ point, dipole correction) then relaxed it for up to 12 steps, towards 0.12 eV/Å. Atoms tagged 0 stayed where the potentials put them, and those tagged 2 moved as one body. The undoped stacks' and crystalline oxides' values were calculated beforehand in the DFT code, with the same PAW files. A threshold shift is the vacuum step of a blank, which is the same stack with a layer of HfO₂, less this stack's.", "check_against_measurements": "This method missed its check: for six elements, differences between mean shifts were 0.32 V off, where 0.25 was allowed and predicting no change gives 0.44. That supports a large change's direction, and not its size. The other quantities are unchecked. No measured shift was compared for Lu. No measured shift was compared for Zr.", "limits": "There is no silicon channel, gate metal or fixed charge, and the layer was put at the interface by hand. The potentials have no explicit long-range electrostatics. PET-MAD's energies favour large dipoles more than r²SCAN's do, so it probably exaggerates differences between layers. The slab's free faces can set its gap. The melt's height is fixed by an assumed volume for each oxide, which the added thickness mostly repeats.", "note": "This is one small glass. Its step scatters from glass to glass by 0.6 to 1.2 V, depending on the layer, so only the mean of many is a prediction. A state's shares are as the DFT code divides it among the atoms, and another division would give other shares.", "zero_of_the_shifts": "The blank only adds HfO₂ to HfO₂, which should shift nothing, yet its vacuum step lies 0.26 ± 0.05 V from that of the stack with no layer, for an unknown cause. So the zero of these shifts is unsure by about that much, and those from the blank were mostly more negative than the measured ones. This layer's mean shift is negative from the blank and positive from the stack with no layer, so the calculation doesn't show which way it moves a threshold.", "threshold_shift_of_all_cells_V": {"mean": -0.255, "standard_error": 0.071, "cells": 127, "mean_from_the_stack_with_no_layer": 0.009}, "r2SCAN": {"vacuum_step_hafnia_less_silica_eV": -2.786, "slab_gap_eV": 3.049, "highest_filled_state_shares": {"O": 0.91, "Si": 0.01, "Hf": 0.0, "Lu": 0.08, "Zr": 0.0}, "lowest_empty_state_shares": {"O": 0.36, "Si": 0.0, "Hf": 0.08, "Lu": 0.01, "Zr": 0.55}, "threshold_shift_V": 1.51, "largest_force_left_eV_per_angstrom": 0.062, "dopants": {"Lu": {"effective_coordination_number": 4.46, "oxygen_bond_angstrom": 2.141, "share_of_its_oxygens_on_Si": 0.57, "share_of_its_oxygens_on_Hf": 0.38}, "Zr": {"effective_coordination_number": 4.8, "oxygen_bond_angstrom": 2.017, "share_of_its_oxygens_on_Si": 0.1, "share_of_its_oxygens_on_Hf": 0.8}}, "Si_O_Si_bridges": 41, "oxygens_on_one_Si": 14, "O_O_bonds": 0}, "structure_from_the_learned_potentials": {"cell_angstrom": [10.5, 10.5, 29.0], "elements": "O O O O O O Si O Si Si Si O O O O O Si Si Si O O O O O O Si Si Si O O O Si O O O O Si O O O O Si O O O O Si Si O O Si Si O O Si O O O O O Si Si Si Si O O O Si O O O Si O O Hf O O Hf Hf Hf O O O Hf O O O O Hf O O O Hf O O Hf O O O O Hf O Hf O O Hf O O O O O O Hf Hf Hf O Hf Hf O O O Hf Hf O Hf O O O Hf O Hf O O O O O O O O Hf Hf O O Hf Lu O Lu Lu O O O Zr O O O O O Lu O Lu Zr O Lu O O", "tags": "010001100100101110101101100111011110100001101111011100001100000110101010222211121121122122122121222111221222211122111111122211121211212121222211111111111111111111111", "positions_angstrom": [[2.609, 7.785, 8.185], [8.514, 6.873, 12.346], [5.663, 5.964, 8.402], [4.306, 8.141, 6.237], [8.296, 1.01, 6.074], [7.727, 6.868, 9.724], [7.988, 0.37, 11.123], [8.242, 5.737, 7.397], [5.286, 4.387, 8.336], [8.419, 3.475, 11.216], [10.488, 8.053, 6.351], [6.395, 3.799, 7.327], [0.18, 9.531, 13.28], [2.153, 3.563, 5.617], [5.458, 3.638, 9.751], [1.276, 9.875, 9.29], [2.174, 4.156, 11.075], [8.825, 5.439, 5.911], [1.269, 8.237, 9.035], [3.838, 4.085, 7.674], [4.696, 1.102, 10.015], [3.026, 5.44, 11.588], [0.274, 1.742, 5.907], [7.737, 1.977, 11.206], [7.312, 5.79, 16.555], [6.728, 1.001, 6.404], [0.624, 3.317, 6.151], [5.285, 7.344, 13.117], [7.372, 4.735, 11.284], [9.512, 0.028, 10.621], [6.477, 1.127, 8.032], [5.729, 0.25, 9.153], [1.631, 3.44, 12.429], [6.904, 10.188, 10.119], [0.184, 0.137, 15.821], [6.797, 8.0, 7.421], [0.195, 3.445, 9.26], [1.538, 8.068, 5.833], [9.853, 0.628, 8.101], [2.889, 5.972, 6.162], [6.051, 10.086, 5.98], [2.706, 5.953, 13.111], [0.673, 1.966, 9.774], [4.785, 4.361, 5.257], [1.946, 0.951, 14.047], [3.066, 3.085, 10.291], [1.06, 10.159, 14.474], [0.116, 0.474, 9.496], [9.567, 6.902, 5.613], [9.15, 3.604, 9.739], [7.124, 9.663, 13.937], [7.408, 6.356, 11.238], [9.976, 4.324, 5.581], [4.895, 9.647, 8.302], [7.15, 6.618, 8.214], [6.222, 2.207, 5.42], [5.669, 8.841, 13.673], [0.98, 4.586, 10.098], [7.487, 4.775, 5.148], [0.604, 3.731, 7.706], [3.409, 4.463, 6.14], [5.507, 8.925, 6.983], [6.265, 3.812, 5.706], [4.568, 2.59, 10.637], [4.747, 2.538, 12.222], [0.049, 7.833, 8.003], [5.885, 6.255, 14.183], [2.859, 7.511, 6.602], [5.958, 7.0, 11.689], [9.984, 9.557, 6.002], [7.772, 10.104, 12.525], [9.77, 0.587, 6.494], [9.01, 3.58, 21.838], [2.017, 8.831, 21.845], [7.26, 10.244, 22.323], [3.76, 1.185, 23.852], [0.187, 4.813, 20.184], [8.498, 3.937, 16.314], [1.977, 3.104, 19.607], [5.512, 2.332, 23.426], [3.138, 4.843, 14.212], [4.223, 0.282, 16.234], [3.766, 8.876, 23.803], [9.034, 8.875, 19.673], [7.369, 7.624, 19.981], [2.013, 6.109, 22.035], [7.263, 6.435, 23.847], [9.341, 7.209, 18.505], [7.262, 4.994, 22.322], [2.013, 3.581, 21.841], [9.322, 3.614, 12.535], [5.515, 3.578, 21.839], [3.761, 10.244, 22.327], [7.336, 10.058, 20.242], [9.012, 8.829, 21.841], [5.546, 8.561, 19.767], [0.263, 6.435, 23.85], [5.51, 0.857, 22.038], [7.262, 1.186, 23.848], [6.754, 0.479, 14.777], [8.876, 3.312, 19.741], [1.983, 4.508, 18.171], [9.011, 2.332, 23.423], [3.763, 3.627, 23.797], [3.787, 10.058, 20.157], [2.014, 7.58, 23.427], [2.012, 0.859, 22.037], [0.261, 1.187, 23.85], [3.764, 6.433, 23.848], [0.06, 2.294, 19.484], [1.093, 6.201, 13.254], [3.751, 4.673, 20.185], [0.262, 10.246, 22.326], [3.762, 4.994, 22.322], [7.388, 6.186, 18.546], [7.171, 2.222, 19.993], [5.384, 3.398, 19.622], [3.721, 6.041, 18.527], [3.805, 7.468, 20.037], [6.803, 3.403, 15.51], [1.957, 8.915, 15.011], [5.513, 7.581, 23.423], [2.012, 2.332, 23.425], [0.261, 8.877, 23.801], [3.783, 0.599, 18.198], [1.927, 1.565, 18.016], [7.18, 4.781, 20.05], [9.012, 0.856, 22.035], [2.215, 8.747, 19.734], [5.51, 8.829, 21.839], [10.464, 1.347, 17.269], [5.698, 9.904, 18.278], [5.513, 6.106, 22.033], [5.621, 1.907, 17.9], [7.26, 8.878, 23.798], [4.212, 2.924, 15.39], [7.262, 3.628, 23.8], [9.008, 4.668, 18.183], [0.259, 3.628, 23.797], [0.262, 4.996, 22.323], [9.013, 7.581, 23.426], [9.013, 6.108, 22.036], [0.368, 9.585, 20.142], [7.233, 0.742, 18.61], [0.23, 4.101, 13.894], [9.458, 5.276, 15.145], [3.178, 2.531, 13.584], [3.624, 8.669, 15.97], [1.001, 7.616, 10.468], [10.28, 2.919, 15.946], [3.666, 7.287, 13.259], [5.65, 1.718, 15.82], [5.128, 4.553, 17.997], [9.002, 10.289, 18.216], [3.705, 6.549, 16.571], [8.047, 8.662, 14.769], [8.48, 2.238, 17.728], [4.935, 4.958, 15.679], [1.703, 7.063, 18.735], [7.957, 6.654, 14.596], [0.334, 5.713, 18.456], [3.771, 2.16, 19.683], [0.013, 7.798, 12.241], [5.574, 7.063, 18.371], [2.816, 9.329, 17.898]]}, "structure_after_r2SCAN": {"cell_angstrom": [10.5, 10.5, 29.0], "elements": "O O O O O O Si O Si Si Si O O O O O Si Si Si O O O O O O Si Si Si O O O Si O O O O Si O O O O Si O O O O Si Si O O Si Si O O Si O O O O O Si Si Si Si O O O Si O O O Si O O Hf O O Hf Hf Hf O O O Hf O O O O Hf O O O Hf O O Hf O O O O Hf O Hf O O Hf O O O O O O Hf Hf Hf O Hf Hf O O O Hf Hf O Hf O O O Hf O Hf O O O O O O O O Hf Hf O O Hf Lu O Lu Lu O O O Zr O O O O O Lu O Lu Zr O Lu O O", "tags": "010001100100101110101101100111011110100001101111011100001100000110101010222211121121122122122121222111221222211122111111122211121211212121222211111111111111111111111", "positions_angstrom": [[2.609, 7.785, 8.185], [8.668, 6.86, 12.308], [5.663, 5.964, 8.402], [4.306, 8.141, 6.237], [8.296, 1.01, 6.074], [7.788, 6.855, 9.702], [8.041, 0.371, 11.094], [8.242, 5.737, 7.397], [5.286, 4.387, 8.336], [8.471, 3.479, 11.219], [10.488, 8.053, 6.351], [6.395, 3.799, 7.327], [0.392, 9.58, 13.274], [2.153, 3.563, 5.617], [5.534, 3.639, 9.741], [1.3, 9.877, 9.268], [2.299, 4.194, 11.027], [8.825, 5.439, 5.911], [1.279, 8.245, 9.013], [3.838, 4.085, 7.674], [4.744, 1.086, 10.034], [3.164, 5.482, 11.52], [0.274, 1.742, 5.907], [7.792, 1.979, 11.214], [7.587, 5.832, 16.517], [6.728, 1.001, 6.404], [0.624, 3.317, 6.151], [5.457, 7.412, 13.113], [7.429, 4.748, 11.321], [9.562, 0.032, 10.61], [6.477, 1.127, 8.032], [5.756, 0.232, 9.148], [1.81, 3.496, 12.414], [6.948, 10.184, 10.107], [0.427, 0.124, 15.815], [6.797, 8.0, 7.421], [0.246, 3.453, 9.265], [1.538, 8.068, 5.833], [9.853, 0.628, 8.101], [2.889, 5.972, 6.162], [6.051, 10.086, 5.98], [2.892, 5.986, 13.053], [0.719, 1.97, 9.769], [4.785, 4.361, 5.257], [2.088, 1.066, 14.039], [3.161, 3.088, 10.273], [1.292, 10.215, 14.442], [0.151, 0.484, 9.474], [9.567, 6.902, 5.613], [9.208, 3.629, 9.758], [7.311, 9.676, 13.949], [7.527, 6.367, 11.222], [9.976, 4.324, 5.581], [4.895, 9.647, 8.302], [7.15, 6.618, 8.214], [6.222, 2.207, 5.42], [5.801, 8.895, 13.772], [1.066, 4.587, 10.089], [7.487, 4.775, 5.148], [0.604, 3.731, 7.706], [3.409, 4.463, 6.14], [5.507, 8.925, 6.983], [6.265, 3.812, 5.706], [4.66, 2.586, 10.617], [4.901, 2.556, 12.198], [0.049, 7.833, 8.003], [6.094, 6.323, 14.155], [2.859, 7.511, 6.602], [6.123, 7.104, 11.686], [9.984, 9.557, 6.002], [7.856, 10.09, 12.499], [9.77, 0.587, 6.494], [9.352, 3.626, 21.754], [2.359, 8.877, 21.761], [7.602, 10.291, 22.239], [4.102, 1.231, 23.768], [0.543, 4.854, 20.085], [8.761, 3.986, 16.27], [2.278, 3.163, 19.514], [5.854, 2.378, 23.342], [3.406, 4.898, 14.141], [4.521, 0.359, 16.162], [4.108, 8.922, 23.719], [9.373, 8.941, 19.587], [7.708, 7.704, 19.91], [2.356, 6.155, 21.951], [7.605, 6.482, 23.763], [9.687, 7.271, 18.446], [7.604, 5.04, 22.238], [2.355, 3.627, 21.756], [9.405, 3.61, 12.525], [5.857, 3.624, 21.755], [4.104, 10.29, 22.242], [7.668, 10.123, 20.163], [9.354, 8.875, 21.757], [5.874, 8.627, 19.68], [0.606, 6.481, 23.765], [5.853, 0.903, 21.953], [7.605, 1.232, 23.764], [7.062, 0.489, 14.833], [9.194, 3.365, 19.662], [2.312, 4.546, 18.068], [9.353, 2.378, 23.339], [4.106, 3.673, 23.713], [4.118, 10.124, 20.081], [2.356, 7.626, 23.343], [2.355, 0.905, 21.953], [0.604, 1.233, 23.766], [4.106, 6.48, 23.764], [0.367, 2.336, 19.419], [1.286, 6.225, 13.244], [4.086, 4.738, 20.117], [0.604, 10.292, 22.242], [4.105, 5.04, 22.237], [7.744, 6.259, 18.49], [7.491, 2.275, 19.928], [5.694, 3.45, 19.533], [4.05, 6.116, 18.469], [4.134, 7.542, 19.979], [7.073, 3.49, 15.415], [2.28, 9.03, 14.945], [5.855, 7.627, 23.339], [2.354, 2.378, 23.341], [0.604, 8.923, 23.717], [4.077, 0.667, 18.111], [2.224, 1.618, 17.941], [7.513, 4.843, 19.978], [9.354, 0.902, 21.951], [2.547, 8.803, 19.646], [5.853, 8.875, 21.754], [10.748, 1.395, 17.201], [6.03, 9.962, 18.19], [5.855, 6.152, 21.949], [5.931, 1.975, 17.838], [7.602, 8.924, 23.714], [4.449, 2.969, 15.376], [7.604, 3.675, 23.715], [9.327, 4.735, 18.121], [0.602, 3.674, 23.712], [0.604, 5.042, 22.238], [9.355, 7.627, 23.342], [9.355, 6.154, 21.951], [0.702, 9.648, 20.074], [7.546, 0.8, 18.533], [0.372, 4.069, 13.83], [9.74, 5.324, 15.136], [3.376, 2.609, 13.581], [3.989, 8.747, 15.834], [1.077, 7.607, 10.452], [10.53, 2.94, 15.87], [3.843, 7.331, 13.214], [5.938, 1.81, 15.758], [5.408, 4.596, 17.915], [9.326, 10.366, 18.154], [4.006, 6.628, 16.529], [8.247, 8.644, 14.73], [8.772, 2.313, 17.67], [5.156, 5.005, 15.609], [2.024, 7.096, 18.717], [8.188, 6.636, 14.53], [0.676, 5.763, 18.328], [4.077, 2.227, 19.6], [0.164, 7.827, 12.241], [5.91, 7.105, 18.337], [3.171, 9.366, 17.821]]}, "run_times": ["melt and quench of 2 cells with the learned potential PET-MAD, 64 runs (165 atoms): 2,137 to 4,841 s each on 4 vCPUs (AMD EPYC, Intel Xeon).", "r²SCAN relaxation, 127 runs (165 atoms): 140 to 736 s each on 16 vCPUs (AMD EPYC, Intel Xeon).", "HSE06 single point, 4 runs (165 atoms): 404 to 910 s each on 16 vCPUs (AMD EPYC, Intel Xeon)."]}